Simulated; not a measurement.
{"material": "amorphous Zn₆₉Ga₂₂In₉ oxide", "nominal_atomic_percent": {"Ga": 10.21, "In": 4.18, "O": 53.6, "Zn": 32.02}, "how_its_cells_were_made": "The learned potential PET-MAD-S 1.6 cooled 6 melts of about 98 atoms (starting temperature 2700 to 3100 K) at 58 to 68 K/ps, with its pressure corrected to DFT's, to 45% of their starting temperature, and then to 300 K in a few ps. VASP, in r²SCAN+rVV10 without spin, then relaxed each glass's atoms and volume at 0 K. Springs kept the hot anions from pairing. So fast a quench leaves more disorder than a real glass has, and the composition may really crystallise or unmix.", "cells": 6, "density": {"method": "The volume that VASP's r²SCAN+rVV10 gave after the learned potential's quench.", "known_error": "It was 4% from the measured density (root mean square) in 45 oxide glasses and dense films.", "g_per_cm3": 5.53}, "thermal_conductivity": {"method": "Calculated by the harmonic theory of Allen and Feldman, in r²SCAN+rVV10 without spin, by our plane-wave PAW DFT code. That relaxed each cell's atoms again at its volume, to 0.003 eV/Å, and found its force constants by perturbation theory, at 500 eV and Γ. They were interpolated to 4×4×4 wavevectors, with the long-ranged forces of the Born charges. A mode's diffusivity sums its couplings to the others by the heat flux, and we gave that sum's delta function a Gaussian's standard deviation of 0.94 to 0.98 meV, which is four spacings of the lower half of the modes. The modes have Bose–Einstein statistics, and the structure is frozen at every temperature. Anharmonicity, the long free paths of sound waves, any electrons' heat and a film's interfaces are left out.", "known_error": "It usually reads low, and it failed its check on films. For about 55 bulk oxide glasses at room temperature, it gave a median 0.8 of the measured value, and 0.65 to 1.1 for eight in ten. About a quarter of those were measured as diffusivities, which we multiplied by our own heat capacities. For 19 oxide and nitride films the median was 0.8 too, but that range was 0.5 to 1.6, and it predicted the changes between one laboratory's films no better than assuming none. In–Zn and In–Ga–Zn oxides read 0.45 to 0.75, and no oxide of Hf or Zr could be checked. Other temperatures are nearly unchecked, and the cold values can be much lower still, as Si₃N₄'s was at 100 K.", "numerical_tests": "In tests on three to fourteen oxide cells each, other k-points, a higher cutoff or HSE06 moved the value at 300 K by under 2%. Twice the atoms moved Al₂O₃'s by 2%, and SiO₂'s by −1 ± 8%. VASP's force constants, with our own sum, agreed within 3% in two cells.", "cautions": ["Some of these results are doubtful; see the notes after them."], "at_300_k_w_per_m_k": 0.762, "its_standard_error_over_the_cells": 0.01, "by_cell_at_300_k_w_per_m_k": {"1": 0.72, "2": 0.736, "3": 0.768, "4": 0.79, "5": 0.772, "6": 0.783}, "thermal_diffusivity_at_300_k_mm2_per_s": 0.289, "by_temperature_w_per_m_k": {"100 K": 0.465, "150 K": 0.589, "200 K": 0.67, "250 K": 0.724, "300 K": 0.762, "400 K": 0.806, "500 K": 0.831, "600 K": 0.845}, "notes_on_the_results": {"cautions": ["In cell 6, the Bragg reflections are near or over our limit for a glass, so there may be some crystalline order.", "In cell 3, some interpolated modes away from Γ are imaginary, and are left out."]}}, "minimum_thermal_conductivity": {"method": "Cahill and Pohl's formula, for comparison, with the speeds of sound from Voigt's averages of VASP's r²SCAN+rVV10 elastic constants. For those a learned potential proposed how the ions follow a strain.", "known_error": "For about 75 oxides and nitrides, the value at 300 K was a median 1.0 times the measured one, and 0.7 to 1.6 for eight in ten. Such cells' Young's moduli average about a fifth under the measured ones, so the speeds are probably a tenth low.", "longitudinal_and_transverse_speeds_km_per_s": [5.01, 2.48], "at_300_k_w_per_m_k": 0.92, "at_high_temperature_w_per_m_k": 1.0}, "thermodynamics": {"method": "Our harmonic sums over the same r²SCAN+rVV10 modes of our DFT code, at constant volume.", "known_error": "They weren't checked against measurements. They leave out anharmonicity, expansion, the glass transition and the configurational entropy.", "heat_capacity_j_per_g_k": {"100 K": 0.227, "150 K": 0.319, "200 K": 0.389, "250 K": 0.44, "300 K": 0.476, "400 K": 0.522, "500 K": 0.548, "600 K": 0.563}, "vibrational_entropy_at_300_k_j_per_k_and_mole_of_atoms": 22.9, "zero_point_energy_mev_per_atom": 60.7}, "vibrations": {"method": "Our sums over the same harmonic r²SCAN+rVV10 modes and Allen–Feldman diffusivities of our DFT code, with the cells pooled. A participation ratio is 1 where all atoms share a mode's energy equally.", "known_error": "They weren't checked against measurements. In four cells of various glasses, VASP's wavenumbers agreed within about 5 cm⁻¹ (root mean square). So small a cell describes the lowest band poorly, and overstates a localised mode's participation ratio.", "columns": ["per cent of the modes", "their mean diffusivity in mm²/s", "per cent of the conductivity at 300 K", "their mean participation ratio at Γ", "per cent of the infrared intensity at Γ, by the Born charges of every cell"], "by_wavenumber_per_cm": {"0 to 50": [2.1, 0.745, 6.9, 0.19, 0.3], "50 to 100": [10.9, 0.426, 20.1, 0.32, 1.4], "100 to 150": [13.9, 0.381, 22.4, 0.36, 2.2], "150 to 200": [9.8, 0.353, 14.3, 0.39, 3.8], "200 to 250": [8.4, 0.29, 9.7, 0.4, 4.3], "250 to 300": [7.0, 0.191, 5.1, 0.36, 6.1], "300 to 350": [6.1, 0.148, 3.3, 0.27, 8.2], "350 to 400": [5.3, 0.174, 3.1, 0.21, 13.5], "400 to 450": [5.4, 0.184, 3.1, 0.2, 16.8], "450 to 500": [5.8, 0.202, 3.4, 0.22, 12.6], "500 to 550": [6.1, 0.192, 3.1, 0.21, 10.3], "550 to 600": [6.0, 0.176, 2.5, 0.19, 7.2], "600 to 650": [5.4, 0.146, 1.7, 0.16, 5.7], "650 to 700": [4.4, 0.119, 1.0, 0.11, 4.6], "700 to 750": [2.6, 0.062, 0.3, 0.06, 2.4], "750 to 800": [0.8, 0.015, 0.0, 0.02, 0.6], "800 to 850": [0.1, 0.003, 0.0, 0.01, 0.1]}}, "dielectric_response": {"method": "Perturbation theory in r²SCAN+rVV10 by our DFT code, on a shifted 2×2×2 mesh, with the ions' part from the harmonic modes at Γ. One soft mode can dominate that part in a cell, so these are medians over every cell.", "known_error": "These weren't themselves checked against measurements. In 356 oxide cells both constants were a median 2% above those of a method in VASP, whose static constant erred by about 25% against measured oxides. That one was 1.6 to 1.8 times too high for five of nine films with much La or Zr, and only 0.4 to 0.6 of the four highest measured constants, those of Nb₂O₅, SrTa₂O₆, LaLuO₃ and a bismuth borate.", "electronic_dielectric_constant": 4.06, "static_dielectric_constant": 13.9, "mean_born_charges_e": {"Ga": 2.8, "In": 3.11, "O": -2.03, "Zn": 2.09}}, "run_times": ["r²SCAN+rVV10 relaxation, perturbation theory with a field and Allen–Feldman sums in our DFT code, 6 runs (97 to 99 atoms): 525 to 809 s each on 16 vCPUs (AMD EPYC)."]}